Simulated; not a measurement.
{"formula": "C13H11BrF3NO4", "space_group": "P-1", "property": "electric field gradients and quadrupole couplings", "method": {"name": "r²SCAN+rVV10", "program": "dft", "known_error": "In our tests on 74 crystals, 83 quadrupole couplings of various elements lay typically 10% from the measured ones, and within 25% four times in five, though small ones can be far off."}, "notes": ["The gradients are for atoms at rest. Vzz is the tensor's principal value of largest size. A coupling is the size of eQVzz/h, for the isotope's tabulated quadrupole moment Q (Stone, IAEA, INDC(NDS)-0833, 2021). A site's number counts its element's sites in the structure's order.", "Our tests had no ²H, and no ¹⁴N in a molecule. Where water or a CH₃, NH₃ or NH₄ group turns, a measured coupling is an average, and can be far smaller.", "The remaining notes are on the crystal's structure and ground state.", "In a crystal of molecules, the gap in r²SCAN+rVV10 was typically 35 to 45% narrower than by G₀W₀ in our tests."], "caution": "Some of these results are doubtful; see the notes after them.", "structure": {"cell": {"a": 9.995, "b": 8.441, "c": 9.864, "alpha": 73.96, "beta": 59.68, "gamma": 85.11}, "sites": [["C", "2i", -0.0065, 0.4795, 0.2319], ["C", "2i", 0.1115, 0.2289, 0.5089], ["C", "2i", 0.1368, 0.565, 0.79], ["C", "2i", 0.137, 0.3695, 0.3643], ["C", "2i", 0.2734, 0.1487, 0.0621], ["C", "2i", 0.3009, 0.5966, 0.6359], ["C", "2i", 0.3068, 0.4087, 0.84], ["C", "2i", 0.3249, 0.0553, 0.1647], ["C", "2i", 0.3578, 0.2936, 0.9436], ["C", "2i", 0.3586, 0.7794, 0.5761], ["C", "2i", 0.4483, 0.7566, 0.9726], ["C", "2i", 0.501, 0.6632, 0.0736], ["C", "2i", 0.4627, 0.1038, 0.1485], ["H", "2i", -0.0041, 0.7608, 0.382], ["H", "2i", 0.1063, 0.1106, 0.4867], ["H", "2i", 0.1042, 0.6698, 0.8429], ["H", "2i", 0.1332, 0.4901, 0.3861], ["H", "2i", 0.2069, 0.2314, 0.5323], ["H", "2i", 0.2468, 0.3655, 0.2542], ["H", "2i", 0.2587, 0.9432, 0.2548], ["H", "2i", 0.338, 0.7209, 0.9897], ["H", "2i", 0.4138, 0.5306, 0.4334], ["H", "2i", 0.4356, 0.5518, 0.166], ["H", "2i", 0.4983, 0.9702, 0.771], ["O", "2i", 0.013, 0.351, 0.3321], ["O", "2i", 0.0696, 0.6096, 0.1636], ["O", "2i", 0.1543, 0.429, 0.904], ["O", "2i", 0.3039, 0.548, 0.5116], ["N", "2i", 0.3979, 0.4992, 0.6955], ["Br", "2i", 0.0954, 0.0613, 0.0794], ["F", "2i", 0.2727, 0.8764, 0.5222], ["F", "2i", 0.3522, 0.8322, 0.6959], ["F", "2i", 0.4933, 0.1968, 0.547]], "relaxed_in": "r²SCAN+rVV10", "starting_structure": "a measured one from the Crystallography Open Database"}, "values": {"sites": {"C1": {"Vzz_1e21_V_per_m2": 3.2, "asymmetry": 0.87}, "C2": {"Vzz_1e21_V_per_m2": 0.84, "asymmetry": 0.28}, "C3": {"Vzz_1e21_V_per_m2": 4.29, "asymmetry": 0.38}, "C4": {"Vzz_1e21_V_per_m2": 5.18, "asymmetry": 0.07}, "C5": {"Vzz_1e21_V_per_m2": -3.2, "asymmetry": 0.48}, "C6": {"Vzz_1e21_V_per_m2": -1.52, "asymmetry": 0.92}, "C7": {"Vzz_1e21_V_per_m2": -3.6, "asymmetry": 0.42}, "C8": {"Vzz_1e21_V_per_m2": 2.68, "asymmetry": 0.3}, "C9": {"Vzz_1e21_V_per_m2": -1.4, "asymmetry": 0.79}, "C10": {"Vzz_1e21_V_per_m2": -4.39, "asymmetry": 0.02}, "C11": {"Vzz_1e21_V_per_m2": 3.15, "asymmetry": 0.07}, "C12": {"Vzz_1e21_V_per_m2": 3.15, "asymmetry": 0.33}, "C13": {"Vzz_1e21_V_per_m2": 3.51, "asymmetry": 0.07}, "H1": {"Vzz_1e21_V_per_m2": 2.79, "asymmetry": 0.04, "isotope": "2H", "quadrupole_coupling_size_MHz": 0.193, "highest_NQR_line_MHz": 0.146}, "H2": {"Vzz_1e21_V_per_m2": 2.83, "asymmetry": 0.03, "isotope": "2H", "quadrupole_coupling_size_MHz": 0.195, "highest_NQR_line_MHz": 0.148}, "H3": {"Vzz_1e21_V_per_m2": 2.54, "asymmetry": 0.05, "isotope": "2H", "quadrupole_coupling_size_MHz": 0.175, "highest_NQR_line_MHz": 0.134}, "H4": {"Vzz_1e21_V_per_m2": 2.68, "asymmetry": 0.07, "isotope": "2H", "quadrupole_coupling_size_MHz": 0.185, "highest_NQR_line_MHz": 0.142}, "H5": {"Vzz_1e21_V_per_m2": 2.81, "asymmetry": 0.03, "isotope": "2H", "quadrupole_coupling_size_MHz": 0.194, "highest_NQR_line_MHz": 0.147}, "H6": {"Vzz_1e21_V_per_m2": 2.69, "asymmetry": 0.08, "isotope": "2H", "quadrupole_coupling_size_MHz": 0.186, "highest_NQR_line_MHz": 0.143}, "H7": {"Vzz_1e21_V_per_m2": 2.86, "asymmetry": 0.07, "isotope": "2H", "quadrupole_coupling_size_MHz": 0.198, "highest_NQR_line_MHz": 0.151}, "H8": {"Vzz_1e21_V_per_m2": 2.8, "asymmetry": 0.06, "isotope": "2H", "quadrupole_coupling_size_MHz": 0.194, "highest_NQR_line_MHz": 0.148}, "H9": {"Vzz_1e21_V_per_m2": 2.59, "asymmetry": 0.21, "isotope": "2H", "quadrupole_coupling_size_MHz": 0.179, "highest_NQR_line_MHz": 0.144}, "H10": {"Vzz_1e21_V_per_m2": 2.89, "asymmetry": 0.06, "isotope": "2H", "quadrupole_coupling_size_MHz": 0.199, "highest_NQR_line_MHz": 0.153}, "H11": {"Vzz_1e21_V_per_m2": 2.87, "asymmetry": 0.05, "isotope": "2H", "quadrupole_coupling_size_MHz": 0.199, "highest_NQR_line_MHz": 0.152}, "O1": {"Vzz_1e21_V_per_m2": 15.1, "asymmetry": 0.35, "isotope": "17O", "quadrupole_coupling_size_MHz": 9.32, "highest_NQR_line_MHz": 2.73}, "O2": {"Vzz_1e21_V_per_m2": -14.8, "asymmetry": 0.05, "isotope": "17O", "quadrupole_coupling_size_MHz": 9.16, "highest_NQR_line_MHz": 2.75}, "O3": {"Vzz_1e21_V_per_m2": 16.3, "asymmetry": 0.65, "isotope": "17O", "quadrupole_coupling_size_MHz": 10.1, "highest_NQR_line_MHz": 2.82}, "O4": {"Vzz_1e21_V_per_m2": 16.6, "asymmetry": 0.88, "isotope": "17O", "quadrupole_coupling_size_MHz": 10.3, "highest_NQR_line_MHz": 2.76}, "N": {"Vzz_1e21_V_per_m2": 5.27, "asymmetry": 0.98, "isotope": "14N", "quadrupole_coupling_size_MHz": 2.6, "highest_NQR_line_MHz": 2.59}, "Br": {"Vzz_1e21_V_per_m2": 78.2, "asymmetry": 0.18, "Vzz_axis": "towards a neighbouring C", "isotope": "79Br", "quadrupole_coupling_size_MHz": 583, "highest_NQR_line_MHz": 293}, "F1": {"Vzz_1e21_V_per_m2": 27.2, "asymmetry": 0.04}, "F2": {"Vzz_1e21_V_per_m2": 27.0, "asymmetry": 0.02}, "F3": {"Vzz_1e21_V_per_m2": 27.2, "asymmetry": 0.02}}}, "ground_state": {"method": "r²SCAN+rVV10", "program": "dft", "energy_above_hull_meV_per_atom": 291, "magnetic_order": "none"}, "notes_on_the_results": {"notes": ["By Löwdin's projections, Br's p orbital along the axis of Vzz holds 1.18 electrons, and the two across it 1.94 each on average. These counts move charge from anions to cations, so they compare only between sites with like neighbours, and to about 0.03 electron. In our tests such counts followed large changes of a gradient, but not always those of about 10%.", "Where the asymmetry is near 1, Vzz's sign and axis say little.", "The remaining notes are on the crystal's structure and ground state.", "The crystal's relaxation moved far from the starting structure.", "Its volume ends 5% smaller and its cell's b ends 11% shorter than in the measured structure from which it began. The calculation leaves out thermal and zero-point expansion."]}, "run_times": {"this_property": ["r²SCAN+rVV10 single point with electric field gradients (66 atoms, 64 k-points): 49 s on 16 vCPUs (Intel Xeon).", "r²SCAN+rVV10 single point (66 atoms, 64 k-points): 57 s on 16 vCPUs (Intel Xeon).", "Together these used 28 vCPU-minutes."]}}